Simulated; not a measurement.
{"formula": "Mg2NiBr6", "space_group": "C2/m", "property": "magnetic ground state among collinear orders", "method": {"name": "r²SCAN+U+rVV10 (U = 2.4 eV on Ni)", "program": "dft", "known_error": "On oxides and halides with a U in our tests, it told rightly whether a magnet has a net moment or is an antiferromagnet in 158 of 184, missed measured ordered moments by 0.3 μB on average, and gave an order to 10 of 11 that really have none. Its competing phases and elements may have used any of our builds. Put on one zero, their energies agreed within 0.13 meV per atom in nine of ten, but about one magnetic run in fifty ended in another state."}, "notes": ["The moments are spins alone, and a site's is that within a sphere whose radius is about 0.4 of its atom's shortest bond.", "A label such as Br1 counts that element's sites, in the structure's order.", "In our tests on five chlorides and bromides, the gap in r²SCAN with a U was up to 1.5 eV too narrow."], "caution": "Some of these results are doubtful; see the notes after them.", "structure": {"cell": {"a": 14.078, "b": 3.767, "c": 9.034, "beta": 106.07}, "sites": [["Mg", "4i", 0.3342, 0, 0.6692], ["Ni", "2a", 0, 0, 0], ["Br", "4i", 0.0287, 0, 0.2937], ["Br", "4i", 0.3033, 0, 0.3639], ["Br", "4i", 0.3706, 0, 0.9735]], "relaxed_in": "r²SCAN+U+rVV10 (U = 2.4 eV on Ni)", "starting_structure": "a calculated one from the Alexandria database"}, "values": {"magnetic_order": "antiferromagnetic", "kind_of_order_is_decided_in_this_method": true, "net_moment_μB_per_formula_unit": 0.0, "site_moments_μB": {"Ni": [1.64, -1.64], "Br1": [0.04, -0.04], "Br3": [0.09, -0.09]}, "list_of_orders": [{"order": "the ground state's order (spins opposed in none of the Ni–Ni pairs at 3.77 Å, all at 7.29 Å and all at 9.03 Å)", "energy_meV_per_magnetic_atom": -1.7}, {"order": "spins opposed in none of the Ni–Ni pairs at 3.77 Å, all at 7.29 Å and none at 9.03 Å", "energy_meV_per_magnetic_atom": -1.3}, {"order": "spins opposed in none of the Ni–Ni pairs at 3.77 Å, none at 7.29 Å and all at 9.03 Å", "energy_meV_per_magnetic_atom": -0.6}, {"order": "parallel spins", "energy_meV_per_magnetic_atom": 0}, {"order": "spins opposed in all of the Ni–Ni pairs at 3.77 Å, half at 7.29 Å and all at 9.03 Å", "energy_meV_per_magnetic_atom": 5.0}]}, "ground_state": {"method": "r²SCAN+U+rVV10", "program": "dft", "energy_above_hull_meV_per_atom": 7}, "notes_on_the_results": {"notes": ["By their coarse meshes of k-points, the list's energies can be several meV off.", "Spins are parallel out to 3.77 Å, and opposed in all of the Ni–Ni pairs at 7.29 Å and in none at 7.53 Å.", "This is the lowest state found from 11 collinear starts. The list's distances and energies, per Ni, are from rougher runs with fewer k-points, on the structure relaxed from parallel spins. With the full k-points, and relaxed only where that promised a gain, this state lies 1.7 meV per Ni below parallel spins. Relaxing this order promised next to no gain, so its structure is the one to which the parallel start relaxed. The list leaves out further states, from +5.6 up."]}}